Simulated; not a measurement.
{"formula": "Ca5Al2Sn5", "space_group": "C2/m", "property": "Mössbauer parameters", "of": {"nucleus": "119Sn"}, "method": {"name": "r²SCAN", "program": "dft", "known_error": "In our tests its isomer shifts missed 27 measured ones by 0.12 mm/s on average, and its splittings were typically a quarter off, and too large for tin(II)."}, "notes": ["The parameters are for atoms at rest. Velocities are for the γ ray of 23.87 keV. The splitting has the sign of eQVzz, for the excited level's tabulated quadrupole moment Q of −132 mb (Stone, IAEA, INDC(NDS)-0833, 2021). A site's number counts its element's sites in the structure's order.", "The isomer shift is against CaSnO₃ or SnO₂, from the density at the nucleus by a straight line that is fitted to the measured shifts of 27 sites. How well it ranks similar crystals hasn't been tested.", "Spin–orbit coupling is left out, which can move the gradients at and beside Sn. In our tests it moved some heavy elements' by next to nothing, and Bi's in Bi₂Se₃ by over half."], "caution": "The crystal's structure or ground state is in some doubt; see the notes after the results.", "structure": {"cell": {"a": 16.286, "b": 4.746, "c": 11.074, "beta": 130.02}, "sites": [["Ca", "2a", 0, 0, 0], ["Ca", "4i", 0.0887, 0, 0.4123], ["Ca", "4i", 0.1934, 0, 0.8208], ["Al", "4i", 0.349, 0, 0.6974], ["Sn", "2d", 0, 0.5, 0.5], ["Sn", "4i", 0.2553, 0, 0.3387], ["Sn", "4i", 0.4365, 0, 0.1471]], "relaxed_in": "r²SCAN", "starting_structure": "a calculated one from the Alexandria database"}, "values": {"sites": {"Sn1": {"isomer_shift_mm_per_s": 2.43, "quadrupole_splitting_mm_per_s": 2.86, "Vzz_1e21_V_per_m2": -33.9, "asymmetry": 0.34, "Vzz_axis": "along b"}, "Sn2": {"isomer_shift_mm_per_s": 1.9, "quadrupole_splitting_mm_per_s": 0.4, "Vzz_1e21_V_per_m2": -4.75, "asymmetry": 0.39, "Vzz_axis": "at 68° to its shortest bond (to Al)"}, "Sn3": {"isomer_shift_mm_per_s": 1.94, "quadrupole_splitting_mm_per_s": 1.2, "Vzz_1e21_V_per_m2": -13.5, "asymmetry": 0.69, "Vzz_axis": "along b"}}, "mean_isomer_shift_mm_per_s": 2.02}, "ground_state": {"method": "r²SCAN", "program": "dft", "energy_above_hull_meV_per_atom": 73, "magnetic_order": "none"}, "notes_on_the_results": {"notes": ["By Löwdin's projections, Sn1's valence shell holds 1.53 s and 2.79 p electrons, of which the p orbital along the axis of Vzz holds 1.27 electrons, and the two across it 0.76 each on average; Sn2's valence shell holds 1.34 s and 3.09 p electrons, of which the p orbital along the axis of Vzz holds 1.10 electrons, and the two across it 1.00 each on average; Sn3's valence shell holds 1.42 s and 3.28 p electrons, of which the p orbital along the axis of Vzz holds 1.25 electrons, and the two across it 1.02 each on average. These counts move charge from anions to cations, so they compare only between sites with like neighbours, and to about 0.03 electron. In our tests such counts followed large changes of a gradient, but not always those of about 10%. In a few test crystals an s electron was worth about +3.6 mm/s of shift, and a p electron −0.4.", "The remaining notes are on the crystal's structure and ground state.", "The crystal's relaxation moved far from the starting structure."]}, "run_times": {"this_property": ["r²SCAN single point with electric field gradients, 2 runs (12 atoms): 12 s (300 k-points) and 23 s (648 k-points) on 16 vCPUs (AMD EPYC).", "r²SCAN single point (12 atoms, 300 k-points): 17 s on 16 vCPUs (AMD EPYC).", "Together these used 14 vCPU-minutes."]}}